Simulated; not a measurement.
{"formula": "Y2Pd2Sn", "space_group": "Cmmm", "property": "optical response and colour of a metal", "method": {"name": "r²SCAN", "program": "dft", "known_error": "In our tests on 21 metals, its reflectance near 633 nm missed the measured one by 4 percentage points in the median, but by 19 to 28 in copper, TiN and AuAl₂, and in an earlier test by 38 in VN."}, "notes": ["The spectrum is that of independent particles, without local fields or spin–orbit coupling. The free electrons' damping isn't calculated, but taken as 0.1 eV. The transitions between bands are smeared by 0.1 eV, and their lifetimes, which would smooth peaks and dips, are left out.", "A reflectance is a flat surface's at normal incidence, and the colour is that of its mirror reflection in daylight. They and ε are means over polarisations. The film is free-standing and has that mean ε, and the sunlight is AM1.5G. The sphere is far smaller than the wavelength, and a value for a range is a mean over photon energy.", "The lowest plasmon is taken as the first energy at which ε₁ rises through zero with an ε₂ under 2, or under 5 if that zero is sharp. The strongest peak of energy loss can lie far higher. Over 8 eV ε₁ often grazes zero, so the plasmon can be many eV wide, and another zero could have counted. Its energy hasn't been tested against measurement."], "caution": "The crystal's structure or ground state is in some doubt; see the notes after the results.", "values": {"unscreened_plasma_energy_of_free_electrons_eV": 4.54, "least_unscreened_plasma_energy_over_polarisations_eV": 3.14, "polarisation_of_plasmon_and_onset": "along c", "lowest_plasmon_eV": 11.97, "interband_onset_eV": null, "reflectance_percent": {"450 nm": 48, "550 nm": 47, "633 nm": 50, "650 nm": 50}, "permittivity_at_633_nm": {"ε1": 0.81, "ε2": 15}, "interband_ε2": {"0.5 eV": 45, "0.75 eV": 31, "1 eV": 24, "1.25 eV": 19, "1.5 eV": 19, "2 eV": 15, "3 eV": 12, "5 eV": 8.8}, "colour_CIELAB": {"L*": 75, "a*": 3, "b*": 0, "C*": 3}, "sunlight_absorbed_by_an_opaque_piece_percent": 44, "daylight_through_a_10_nm_film_percent": 31, "width_of_hyperbolic_range_eV": 0.0, "absorption_of_a_small_sphere_in_water_um2_per_um3": {"400 to 700 nm": 17, "700 to 1350 nm": 6.8}, "mean_interband_ε2_from_800_to_2500_nm": 26}, "structure": {"cell": {"a": 4.269, "b": 14.526, "c": 3.592}, "sites": [["Y", "4i", 0, 0.1314, 0], ["Pd", "4j", 0, 0.3093, 0.5], ["Sn", "2c", 0.5, 0, 0.5]], "relaxed_in": "r²SCAN", "starting_structure": "a calculated one from the Alexandria database"}, "ground_state": {"method": "r²SCAN", "program": "dft", "energy_above_hull_meV_per_atom": 17, "magnetic_order": "none"}, "notes_on_the_results": {"notes": ["The free electrons' plasma energy is 4.54 eV (4.8 along a, 3.1 along b and 5.4 along c). The plasmon is given for light polarised along c, where the crystal conducts best. With the transitions between bands, the lowest plasmon lies at 11.97 eV, where that polarisation's ε₁ rises through zero and ε₂, with the free electrons' part, is 0.99.", "For light polarised along c, the ε₂ of the transitions between bands is already over 1 at 0.3 eV, the lowest energy that is looked at, so no onset is given. A clear window, in which it stays under 1 just above the plasmon, is looked for only where the plasmon lies under 5 eV.", "At 633 nm, by axis, ε is −1.5 + 12i along a, 7.6 + 16i along b and −3.7 + 17i along c. Depending on the polarisation, it reflects 48% along a, 45% along b and 56% along c, a contrast of 11 points.", "The absorption of a small sphere of it in water has no strong, clear peak between 0.5 and 5 eV, but rises to 60 μm² per μm³ by 5 eV. The sphere's plasmon needs ε₁ near −3.5 and a small ε₂.", "From 1.22 eV to 3.68 eV, ε₁ is negative for one polarisation and positive for another, and that is the widest of several such stretches. But to count as hyperbolic it has to be larger in size than ε₂ in both, and no such range is 0.05 eV wide. Within that stretch it comes nearest at 1.69 eV, where ε is −5.2 + 17i along a, 5.3 + 14i along b and −6.7 + 18i along c.", "The remaining notes are on the crystal's structure and ground state.", "The crystal lies 17 meV per atom above another structure of this formula, one built by analogy with a form of Ce₂Pd₂Sn, in space group P4/mbm."]}, "run_times": {"this_property": ["r²SCAN single point with independent-particle optics (5 atoms, 480 k-points, 120-point k-mesh for the optics, 89 bands, k·p interpolation between the k-points): 51 s on 4 vCPUs (AMD EPYC)."]}}